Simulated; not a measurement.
{"formula": "Ba7SiO4(BO3)3Br", "space_group": "P6_3mc", "property": "orbital make-up of the electronic states", "method": {"name": "r²SCAN, with Löwdin's projections of the states", "program": "our DFT code", "known_error": "In our tests on 61 crystals, our DFT code and VASP agreed within 0.05 eV on a centre and 1 point on a share nine times in ten, but another choice of orbitals often changes a share by 10 to 60% of itself, and typically moves a centre by 0.1 eV, or by 0.3 for an early metal's d and 0.7 for a metal's p."}, "notes": ["Our DFT code projects the states on free atoms' orbitals, made orthogonal by Löwdin's method, and our own script averages over energy, so counts and shares are approximate.", "A shell's centre is the mean energy of the middle 80% of its filled states, over all its element's atoms, and its marks are the means around their 10% and 90% points. Its count includes its share of the bonds, so a formally empty shell has one too.", "What a shell has below the lowest energy that is counted, as in the 2s bands of N, O and F, is left out, so its count can be short.", "Energies are from the valence-band top, and states are counted down to −12 eV, or −17 for Ba 5p. A shell may have gaps between its marks, so its centre is a mean and needn't be a level. Weight in a distant band can pull a mark far out, and the centre too.", "The shares of the highest filled and the lowest empty state are means over any states that are degenerate with them. Those within 0.3 eV can differ, since a flatter band nearby can outweigh that state.", "The rest of the states lies in shells that aren't named, such as most elements' outer s, or in no orbital, as between the atoms. Most metals' empty p shells aren't projected on, so their neighbours' counts and shares take in part of that weight.", "The empty d shell of Ba is projected on for the shares, and not for the counts.", "The d shell of Ba is wide enough to take in part of the neighbours' states, so its weight in the filled states can be too high.", "These states are calculated without spin–orbit coupling, which would split Ba 5p and Br 4p.", "The remaining notes are on the crystal's structure and ground state.", "The gap in r²SCAN is typically 20 to 30% too narrow, by our tests."], "values": {"filled_shells": {"Ba 5p": {"electrons_per_atom": 5.9, "centre_eV": -10.99, "lower_mark_eV": -11.5, "upper_mark_eV": -9.5}, "Si 3p": {"electrons_per_atom": 0.9, "centre_eV": -3.9, "lower_mark_eV": -6.5, "upper_mark_eV": -2.7}, "B 2p": {"electrons_per_atom": 1.1, "centre_eV": -3.74, "lower_mark_eV": -5.6, "upper_mark_eV": -3.2}, "O 2p": {"electrons_per_atom": 5.2, "centre_eV": -2.26, "lower_mark_eV": -4.7, "upper_mark_eV": -0.5}, "Br 4p": {"electrons_per_atom": 5.7, "centre_eV": -1.86, "lower_mark_eV": -2.6, "upper_mark_eV": -0.9}}, "shares_within_0.3_eV_of_the_valence_band_top_percent": {"O 2p": 94, "Ba 5d": 4, "the rest": 2}, "shares_within_0.3_eV_of_the_conduction_band_bottom_percent": {"Ba 5d": 77, "O 2p": 7, "B 2p": 5, "Br 4p": 1, "Si 3p": 1, "the rest": 10}, "shares_of_the_highest_filled_state_percent": {"O 2p": 97, "Ba 5d": 2, "the rest": 1}, "shares_of_the_lowest_empty_state_percent": {"Ba 5d": 84, "O 2p": 4, "Br 4p": 1, "B 2p": 1, "the rest": 10}}, "structure": {"cell": {"a": 11.351, "c": 7.354}, "sites": [["Ba", "2b", "1/3", "2/3", 0], ["Ba", "6c", 0.1486, 0.8514, 0.3024], ["Ba", "6c", 0.4739, 0.5261, 0.6449], ["Si", "2b", "1/3", "2/3", 0.4097], ["B", "6c", 0.1853, 0.8147, 0.8497], ["O", "2b", "1/3", "2/3", 0.6313], ["O", "6c", 0.1653, 0.8347, 0.6716], ["O", "6c", 0.4102, 0.5898, 0.3261], ["O", "12d", 0.0934, 0.396, 0.9424], ["Br", "2a", 0, 0, 0.0201]], "relaxed_in": "r²SCAN", "starting_structure": "a measured one from the Crystallography Open Database"}, "ground_state": {"method": "r²SCAN", "program": "our DFT code", "energy_above_hull_meV_per_atom": 4, "magnetic_order": "none"}, "notes_on_the_results": {"notes": ["The highest energy at which Ba 5p holds most of the states is −10.13 eV, and the next band begins 4.30 eV above that."]}, "run_times": {"this_property": ["Our DFT code, r²SCAN single point with density of states, 2 runs (50 atoms, 36 k-points, 288-point k-mesh for the density of states): 3.0 to 3.7 min each on 16 vCPUs (AMD EPYC).", "Of these, the runs added for the analysis of the shells (methods run: r²SCAN) used 48 vCPU-minutes.", "Of these, the runs added for the analysis of the band edges (methods run: r²SCAN) used 59 vCPU-minutes.", "A calculation may also rest on runs that weren't added for it."]}}